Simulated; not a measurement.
{"material": "MoN on InAs(001)", "family": "semiconductors under one contact", "design": {"semiconductor": "InAs", "face": "(001)", "contact": "MoN"}, "name": "MoN on InAs(001)", "semiconductor": "InAs", "semiconductor_face": "(001)", "contact": "MoN", "contact_structure": "rock salt", "contact_space_group": "Fm-3m", "spin": "none, so any magnetic order is left out", "terminating_element": null, "segregated_element": null, "method": "Periodic cells of alternating semiconductor and contact, each with two interfaces and its own orientation of the contact, which takes the strain. The learned potential PET-MAD chose each cell's endings and arrangement. Our DFT code then relaxed all but the semiconductor's middle in r²SCAN (PAW, 480 eV). A barrier joins r²SCAN's Fermi level to the bulk's HSE06 band edges through the electrostatic potential in that middle, with spin–orbit coupling in the valence edge. It and the interface energy are means of the cell's two interfaces. The interface energy is against the bulk semiconductor and a bulk supercell of the strained contact that is free to distort, at the chemical potentials given, which are in the middle of any range that is left free, and against the pure element for any added atoms. That supercell has the area in which the cell was searched, and is at least 8 Å thick. The interface energy with no reservoir has each cell at the potentials that favour it least, of those that the two crystals allow. A relaxation has settled once its forces are under 0.12 eV/Å and the next step promises under 0.03 eV, or once they are under 0.35 eV/Å and two steps have gained under 0.03 eV.", "check_against_measurements": {"summary": "The calculated electron barriers were compared with 84 published values, for cleanly laid metals and a few silicides on 16 semiconductors, and their difference between two semiconductors under one contact was 0.42 eV off (root mean square), or 0.38 eV without two partly finished cases. Diamond, SiC, GaN and ZnO were then set aside, as their barriers had been 0.6 to 1.2 eV off in separate checks of changing the contact, and on the other eleven it was 0.30 eV off, against 0.58 eV for predicting none, with barriers that were 0.16 eV too low on average, and nearly 0.4 eV on ZnS, ZnTe and CdTe. The difference between two contacts on one III–V crystal was worse than predicting none, and so was that between two nitrides or other such compounds on Si or Ge. On Ge, counting a later comparison, six of the seven contacts that were calculated under 0.35 eV measure 0.49 to 0.60. The ordered alloys, InAs, GaSb, AlSb, AlP, BP, BAs, BeTe, CdSe, the polar faces of CdS, compound contacts on any of these but Si and Ge, hole barriers, interface energies and the effect of changing the face are unchecked.", "properties": {"electron barrier": {"bar": "missed, with an error in a change of 0.42 eV, against a bar of 0.40 and 1.50 for predicting no change, once two partly finished cases are counted", "least_change_taken_as_resolved": "0.45 eV"}}, "failed": {"a barrier's change between two contacts on one III–V crystal": "an error in a change of 0.22 eV, against a bar of 0.40 and 0.17 for predicting no change", "a barrier's change between two nitrides or other such compounds on Si or Ge": "an error in a change of 0.36 eV, against a bar of 0.40 and 0.26 for predicting no change"}}, "notes": ["arsenic's chemical potential is against its layers as r²SCAN relaxed them, which lie much further apart than in grey arsenic", "every interface is clean and at 0 K; the search lets the outer 3 to 4 Å of each crystal mix, which for a reactive metal can take up most or all of the contact, as that may be only 11 Å thick", "the search is short and can miss the lowest arrangement, and the barriers have no image lowering or band bending", "the k-mesh is shifted to leave out the zone's centre, so states at a band's very edge aren't sampled; a negative barrier means that the Fermi level lies in the band, and its size is rough", "VASP supplied the band edges' small steps from the k-mesh to the true extrema, and the spin–orbit shift"], "caution": "Some of these results are doubtful; see the notes after them.", "electron_barrier_eV": -0.67, "hole_barrier_eV": 0.92, "hse06_band_gap_eV": 0.25, "interface_energy_J_per_m2": 1.03, "interface_energy_with_no_reservoir_J_per_m2": 1.14, "values_are": "means over the cells", "cells_without_a_result": 0, "barrier_standard_error_eV": 0.13, "barrier_standard_error_is": "from these cells' scatter", "chemical_potentials_against_the_elements_eV": {"In": -0.39, "As": -0.39, "Mo": -0.08, "N": -0.08}, "cells": [{"contact_face": "(100)", "contact_strains_percent": [-0.1, -0.1], "area_angstrom2": 93.3, "formula": "As45In40Mo68N71", "electron_barrier_eV": -0.54, "hole_barrier_eV": 0.79, "interface_energy_J_per_m2": 1.18, "rough_electron_barriers_at_the_semiconductors_upper_and_lower_faces_from_the_field_in_its_middle_eV": [-0.48, -0.61], "k_mesh": [4, 4, 1], "largest_force_eV_per_angstrom": 0.102, "relaxation_settled": true, "thickest_mixed_layer_angstrom": 0.0, "contact_atoms": 139, "contact_atoms_over_3.6_angstrom_from_the_semiconductors": 102, "structure_from_the_learned_potential": {"lattice_angstrom": [[4.319, 8.638, 0.0], [-8.638, 4.319, 0.0], [-1.918, 5.492, 42.05]], "species": ["N", "N", "N", "N", "N", "N", "N", "N", "Mo", "N", "N", "Mo", "Mo", "Mo", "Mo", "Mo", "Mo", "Mo", "Mo", "Mo", "Mo", "Mo", "Mo", "Mo", "Mo", "N", "N", "Mo", "N", "N", "N", "N", "Mo", "Mo", "N", "N", "N", "N", "Mo", "N", "As", "As", "As", "As", "As", "In", "In", "In", "In", "In", "As", "As", "As", "As", "As", "In", "In", "In", "In", "In", "As", "As", "As", "As", "As", "In", "In", "In", "In", "In", "As", "As", "As", "As", "As", "In", "In", "In", "In", "In", "As", "As", "As", "As", "As", "In", "In", "In", "In", "In", "As", "As", "As", "As", "As", "In", "In", "In", "In", "In", "As", "As", "As", "As", "As", "In", "In", "In", "In", "In", "As", "As", "As", "As", "As", "In", "In", "In", "In", "In", "As", "As", "As", "As", "As", "Mo", "N", "Mo", "N", "N", "N", "N", "Mo", "Mo", "N", "N", "N", "Mo", "Mo", "N", "Mo", "N", "Mo", "Mo", "Mo", "Mo", "Mo", "Mo", "Mo", "Mo", "Mo", "Mo", "Mo", "Mo", "N", "N", "N", "N", "N", "N", "N", "N", "N", "N", "N", "N", "N", "N", "N", "N", "N", "N", "N", "N", "Mo", "Mo", "Mo", "Mo", "Mo", "Mo", "Mo", "Mo", "Mo", "Mo", "N", "N", "N", "N", "N", "N", "N", "N", "N", "N", "Mo", "Mo", "Mo", "Mo", "Mo", "Mo", "Mo", "Mo", "Mo", "Mo", "N", "N", "N", "N", "N", "N", "N", "N", "N", "N", "Mo", "Mo", "Mo", "Mo", "Mo", "Mo", "Mo", "Mo", "Mo", "Mo"], "cartesian_positions_angstrom": [[2.918, 7.251, -17.647], [-6.024, 8.268, -17.67], [-3.439, 4.791, -17.637], [-3.944, 2.045, -17.632], [-3.193, 8.122, -17.545], [-6.564, 5.536, -17.549], [-0.551, 4.676, -17.429], [-0.862, 1.382, -17.589], [1.367, 5.73, -17.613], [0.04, 7.402, -17.599], [-2.584, 10.836, -17.552], [-4.731, 6.575, -17.571], [-5.351, 3.762, -17.646], [-1.94, 6.308, -17.508], [0.685, 2.886, -17.521], [-4.509, 9.817, -17.432], [-3.785, 12.675, -17.478], [-1.139, 9.176, -17.535], [1.571, 8.923, -17.366], [-2.068, 3.129, -17.333], [-5.915, 8.705, -15.651], [-2.702, 8.102, -15.611], [-2.483, 11.397, -15.585], [0.117, 7.82, -15.509], [3.412, 7.216, -15.499], [-8.077, 4.362, -15.483], [-5.023, 3.782, -15.578], [-3.554, 5.375, -15.548], [1.404, 5.993, -15.511], [-1.61, 6.336, -15.458], [-4.643, 7.014, -15.5], [0.992, 3.114, -15.474], [-0.625, 1.829, -15.446], [-3.667, 2.044, -15.464], [-4.089, 9.772, -15.362], [1.964, 8.89, -15.313], [-1.184, 9.527, -15.409], [-2.099, 3.435, -15.256], [-0.366, 4.564, -15.026], [-0.179, 5.035, -13.352], [-4.115, 5.227, -12.986], [-4.491, 11.815, -12.926], [-0.15, 1.349, -12.882], [-0.017, 6.869, -12.887], [-4.14, 2.706, -12.873], [-6.424, 6.173, -11.64], [-2.184, 10.968, -11.559], [-2.221, 6.382, -11.421], [2.161, 6.615, -11.34], [-2.115, 2.128, -11.24], [-6.435, 8.526, -10.2], [-2.259, 8.702, -10.104], [-6.456, 4.294, -9.805], [-2.046, 4.318, -9.804], [2.09, 8.649, -9.71], [-4.371, 8.636, -8.512], [0.163, 4.303, -8.422], [-0.165, 8.642, -8.387], [-4.256, 4.325, -8.334], [4.319, 8.625, -8.296], [-0.015, 10.785, -6.858], [-4.316, 6.526, -6.892], [-4.328, 10.733, -6.88], [0.023, 2.18, -6.856], [0.002, 6.463, -6.892], [2.16, 6.478, -5.344], [-2.16, 2.16, -5.344], [-2.16, 6.478, -5.344], [-2.16, 10.797, -5.344], [-6.478, 6.478, -5.344], [2.16, 8.638, -3.818], [-2.16, 4.319, -3.818], [-2.16, 8.638, -3.818], [-6.478, 4.319, -3.818], [2.16, 4.319, -3.818], [-4.319, 8.638, -2.29], [0.0, 0.0, -2.29], [0.0, 4.319, -2.29], [0.0, 8.638, -2.29], [-4.319, 4.319, -2.29], [-4.319, 10.797, -0.764], [0.0, 2.16, -0.764], [0.0, 6.478, -0.764], [-4.319, 2.16, -0.764], [-4.319, 6.478, -0.764], [-2.16, 6.478, 0.764], [-2.16, 10.797, 0.764], [-6.478, 6.478, 0.764], [2.16, 6.478, 0.764], [-2.16, 2.16, 0.764], [-2.16, 8.638, 2.29], [-6.478, 4.319, 2.29], [2.16, 4.319, 2.29], [2.16, 8.638, 2.29], [-2.16, 4.319, 2.29], [0.0, 4.319, 3.818], [0.0, 8.638, 3.818], [-4.319, 4.319, 3.818], [-4.319, 8.638, 3.818], [4.319, 8.638, 3.818], [0.0, 6.478, 5.344], [-4.319, 2.16, 5.344], [-4.319, 6.478, 5.344], [-4.319, 10.797, 5.344], [0.0, 2.16, 5.344], [-6.491, 6.469, 6.898], [2.145, 6.437, 6.853], [-2.156, 2.101, 6.864], [-2.148, 6.535, 6.826], [-2.155, 10.878, 6.852], [2.213, 8.556, 8.421], [-2.086, 8.714, 8.329], [-2.184, 4.338, 8.282], [2.076, 4.314, 8.451], [-6.459, 4.331, 8.507], [-4.28, 8.655, 9.757], [0.043, 8.675, 9.916], [-4.3, 12.774, 10.032], [-0.138, 4.433, 9.916], [-4.22, 4.393, 9.936], [-0.813, 2.131, 11.326], [-3.29, 2.207, 11.401], [-4.261, 6.626, 11.378], [-0.583, 6.592, 11.439], [-4.052, 10.572, 11.478], [-2.461, 6.731, 13.235], [-7.33, 6.233, 13.493], [-5.49, 6.972, 13.686], [1.441, 4.958, 13.624], [-3.807, 11.918, 13.758], [-1.323, 8.316, 13.791], [1.854, 7.863, 13.664], [-2.679, 10.162, 13.79], [-0.353, 0.811, 13.695], [-1.582, 5.07, 13.831], [-4.258, 8.698, 13.784], [-5.16, 2.518, 13.739], [-5.314, 10.48, 13.763], [0.149, 6.603, 13.883], [-1.926, 2.142, 13.958], [0.668, 9.603, 13.884], [-4.345, 5.492, 13.844], [-0.112, 3.473, 13.792], [-3.415, 3.564, 13.908], [-3.795, 11.507, 15.76], [1.036, 1.898, 15.599], [-1.254, 7.989, 15.847], [1.18, 4.786, 15.63], [-4.23, 8.858, 15.87], [1.765, 8.0, 15.784], [-5.16, 2.84, 15.782], [-2.202, 2.081, 15.994], [-1.622, 5.358, 15.967], [-4.796, 5.621, 15.916], [-0.491, 3.465, 15.912], [-0.694, 0.519, 15.86], [-6.573, 4.384, 15.826], [-5.946, 7.567, 15.75], [-2.355, 9.953, 16.078], [-3.36, 4.062, 15.961], [2.892, 6.189, 15.88], [0.244, 9.558, 15.889], [0.224, 6.542, 16.196], [-3.119, 7.007, 15.85], [-4.837, 2.757, 17.995], [-0.967, 8.095, 18.091], [-1.346, 5.383, 18.162], [-1.849, 2.074, 18.164], [-3.583, 11.559, 18.044], [-3.899, 8.746, 18.168], [-4.521, 5.603, 18.126], [2.176, 7.912, 18.042], [1.544, 4.673, 17.909], [-7.477, 6.249, 17.885], [-5.302, 10.296, 17.859], [-5.547, 7.46, 17.805], [-6.251, 4.405, 17.881], [-2.007, 9.916, 18.278], [0.624, 6.527, 18.282], [-0.252, 3.57, 18.184], [-0.283, 0.446, 18.259], [-2.71, 6.893, 17.854], [-2.904, 3.933, 17.987], [0.686, 9.527, 17.934], [-2.454, 10.049, 20.353], [-2.834, 6.725, 20.132], [-3.359, 4.001, 20.131], [0.69, 9.284, 20.119], [-5.404, 10.166, 20.086], [-5.89, 7.452, 20.05], [-6.236, 4.096, 20.121], [0.14, 6.562, 20.318], [-0.202, 3.203, 20.252], [-0.731, 0.562, 20.311], [1.293, 4.746, 20.045], [-7.421, 5.924, 20.112], [-3.861, 11.687, 20.21], [-3.971, 8.549, 20.346], [-1.405, 5.048, 20.28], [-2.179, 2.202, 20.379], [2.107, 7.671, 20.26], [-4.764, 5.653, 20.31], [-4.859, 2.454, 20.143], [-1.282, 8.22, 20.222], [-3.981, 8.933, 22.473], [-4.361, 5.652, 22.435], [-4.875, 2.917, 22.258], [-0.878, 8.257, 22.335], [1.715, 4.79, 22.217], [-7.436, 6.394, 22.299], [-3.478, 11.704, 22.359], [-1.403, 5.528, 22.383], [-1.757, 2.218, 22.443], [2.093, 8.096, 22.347], [-0.186, 3.724, 22.339], [-0.246, 0.559, 22.518], [-5.351, 10.593, 22.189], [-5.476, 7.449, 22.16], [-2.901, 4.012, 22.225], [0.661, 9.763, 22.222], [0.584, 6.587, 22.475], [-6.231, 4.574, 22.201], [-2.028, 10.045, 22.58], [-2.77, 7.159, 22.235]]}, "structure_relaxed_in_r2scan": {"lattice_angstrom": [[4.319, 8.638, 0.0], [-8.638, 4.319, 0.0], [-1.83, 5.473, 42.091]], "species": ["N", "N", "N", "N", "N", "N", "N", "N", "Mo", "N", "N", "Mo", "Mo", "Mo", "Mo", "Mo", "Mo", "Mo", "Mo", "Mo", "Mo", "Mo", "Mo", "Mo", "Mo", "N", "N", "Mo", "N", "N", "N", "N", "Mo", "Mo", "N", "N", "N", "N", "Mo", "N", "As", "As", "As", "As", "As", "In", "In", "In", "In", "In", "As", "As", "As", "As", "As", "In", "In", "In", "In", "In", "As", "As", "As", "As", "As", "In", "In", "In", "In", "In", "As", "As", "As", "As", "As", "In", "In", "In", "In", "In", "As", "As", "As", "As", "As", "In", "In", "In", "In", "In", "As", "As", "As", "As", "As", "In", "In", "In", "In", "In", "As", "As", "As", "As", "As", "In", "In", "In", "In", "In", "As", "As", "As", "As", "As", "In", "In", "In", "In", "In", "As", "As", "As", "As", "As", "Mo", "N", "Mo", "N", "N", "N", "N", "Mo", "Mo", "N", "N", "N", "Mo", "Mo", "N", "Mo", "N", "Mo", "Mo", "Mo", "Mo", "Mo", "Mo", "Mo", "Mo", "Mo", "Mo", "Mo", "Mo", "N", "N", "N", "N", "N", "N", "N", "N", "N", "N", "N", "N", "N", "N", "N", "N", "N", "N", "N", "N", "Mo", "Mo", "Mo", "Mo", "Mo", "Mo", "Mo", "Mo", "Mo", "Mo", "N", "N", "N", "N", "N", "N", "N", "N", "N", "N", "Mo", "Mo", "Mo", "Mo", "Mo", "Mo", "Mo", "Mo", "Mo", "Mo", "N", "N", "N", "N", "N", "N", "N", "N", "N", "N", "Mo", "Mo", "Mo", "Mo", "Mo", "Mo", "Mo", "Mo", "Mo", "Mo"], "cartesian_positions_angstrom": [[2.939, 7.176, -17.703], [-6.052, 8.211, -17.668], [-3.511, 4.755, -17.713], [-3.94, 2.004, -17.7], [-3.169, 8.081, -17.606], [-6.593, 5.475, -17.54], [-0.558, 4.624, -17.372], [-0.944, 1.368, -17.683], [1.362, 5.69, -17.632], [-0.014, 7.382, -17.668], [-2.625, 10.783, -17.556], [-4.751, 6.546, -17.596], [-5.505, 3.683, -17.735], [-2.084, 6.228, -17.464], [0.573, 2.791, -17.51], [-4.614, 9.721, -17.379], [-3.838, 12.641, -17.418], [-1.159, 9.149, -17.465], [1.453, 8.858, -17.36], [-2.093, 3.092, -17.319], [-6.055, 8.614, -15.644], [-2.688, 8.141, -15.62], [-2.652, 11.341, -15.56], [0.0, 7.741, -15.525], [3.377, 7.223, -15.492], [-8.139, 4.388, -15.472], [-5.106, 3.715, -15.664], [-3.675, 5.298, -15.593], [1.314, 5.973, -15.568], [-1.723, 6.324, -15.468], [-4.653, 6.976, -15.515], [0.994, 2.996, -15.498], [-0.663, 1.775, -15.452], [-3.68, 2.082, -15.521], [-4.19, 9.719, -15.31], [1.881, 8.888, -15.36], [-1.2, 9.57, -15.415], [-2.14, 3.46, -15.294], [-0.327, 4.549, -15.094], [-0.168, 5.062, -13.435], [-4.169, 5.271, -12.986], [-4.444, 11.834, -12.926], [-0.154, 1.395, -12.869], [-0.046, 6.839, -12.862], [-4.155, 2.754, -12.877], [-6.426, 6.2, -11.689], [-2.15, 10.99, -11.546], [-2.244, 6.346, -11.423], [2.174, 6.627, -11.368], [-2.139, 2.141, -11.272], [-6.432, 8.54, -10.2], [-2.265, 8.692, -10.109], [-6.473, 4.334, -9.809], [-2.039, 4.306, -9.785], [2.069, 8.66, -9.724], [-4.369, 8.646, -8.511], [0.174, 4.307, -8.425], [-0.178, 8.635, -8.4], [-4.269, 4.323, -8.35], [4.302, 8.634, -8.319], [-0.018, 10.785, -6.861], [-4.315, 6.525, -6.892], [-4.331, 10.748, -6.879], [0.021, 2.182, -6.854], [0.001, 6.467, -6.886], [2.16, 6.478, -5.344], [-2.16, 2.16, -5.344], [-2.16, 6.478, -5.344], [-2.16, 10.797, -5.344], [-6.478, 6.478, -5.344], [2.16, 8.638, -3.818], [-2.16, 4.319, -3.818], [-2.16, 8.638, -3.818], [-6.478, 4.319, -3.818], [2.16, 4.319, -3.818], [-4.319, 8.638, -2.29], [0.0, 0.0, -2.29], [0.0, 4.319, -2.29], [0.0, 8.638, -2.29], [-4.319, 4.319, -2.29], [-4.319, 10.797, -0.764], [0.0, 2.16, -0.764], [0.0, 6.478, -0.764], [-4.319, 2.16, -0.764], [-4.319, 6.478, -0.764], [-2.16, 6.478, 0.764], [-2.16, 10.797, 0.764], [-6.478, 6.478, 0.764], [2.16, 6.478, 0.764], [-2.16, 2.16, 0.764], [-2.16, 8.638, 2.29], [-6.478, 4.319, 2.29], [2.16, 4.319, 2.29], [2.16, 8.638, 2.29], [-2.16, 4.319, 2.29], [0.0, 4.319, 3.818], [0.0, 8.638, 3.818], [-4.319, 4.319, 3.818], [-4.319, 8.638, 3.818], [4.319, 8.638, 3.818], [0.0, 6.478, 5.344], [-4.319, 2.16, 5.344], [-4.319, 6.478, 5.344], [-4.319, 10.797, 5.344], [0.0, 2.16, 5.344], [-6.486, 6.457, 6.91], [2.147, 6.426, 6.866], [-2.157, 2.107, 6.884], [-2.149, 6.538, 6.846], [-2.156, 10.879, 6.87], [2.215, 8.555, 8.407], [-2.093, 8.716, 8.332], [-2.182, 4.343, 8.293], [2.079, 4.302, 8.441], [-6.436, 4.332, 8.523], [-4.289, 8.664, 9.78], [0.048, 8.673, 9.928], [-4.302, 12.824, 10.043], [-0.131, 4.42, 9.943], [-4.194, 4.401, 9.998], [-0.793, 2.143, 11.325], [-3.298, 2.186, 11.381], [-4.251, 6.639, 11.394], [-0.562, 6.589, 11.408], [-4.068, 10.606, 11.455], [-2.393, 6.755, 13.28], [-7.356, 6.27, 13.544], [-5.451, 6.934, 13.706], [1.378, 4.911, 13.631], [-3.858, 11.911, 13.764], [-1.339, 8.371, 13.728], [1.888, 7.877, 13.626], [-2.744, 10.162, 13.763], [-0.424, 0.82, 13.742], [-1.67, 4.998, 13.827], [-4.282, 8.644, 13.796], [-5.235, 2.48, 13.703], [-5.317, 10.46, 13.753], [0.157, 6.612, 13.838], [-1.986, 2.116, 14.007], [0.605, 9.671, 13.852], [-4.473, 5.377, 13.797], [-0.2, 3.401, 13.802], [-3.495, 3.587, 13.884], [-3.816, 11.42, 15.761], [0.974, 1.826, 15.584], [-1.293, 7.901, 15.829], [1.154, 4.639, 15.588], [-4.271, 8.746, 15.916], [1.711, 7.967, 15.664], [-5.246, 2.773, 15.773], [-2.191, 1.947, 16.084], [-1.651, 5.243, 15.975], [-4.801, 5.427, 15.932], [-0.483, 3.384, 15.989], [-0.696, 0.42, 15.941], [-6.642, 4.335, 15.791], [-6.032, 7.507, 15.8], [-2.38, 9.853, 16.068], [-3.387, 3.874, 15.968], [2.905, 6.098, 15.872], [0.256, 9.465, 15.95], [0.228, 6.455, 16.082], [-3.15, 6.866, 15.765], [-4.9, 2.674, 17.995], [-0.98, 8.012, 18.056], [-1.394, 5.307, 18.183], [-1.845, 1.993, 18.231], [-3.616, 11.454, 18.064], [-3.951, 8.664, 18.138], [-4.502, 5.442, 18.1], [2.102, 7.843, 18.032], [1.55, 4.583, 17.902], [-7.498, 6.14, 18.032], [-5.352, 10.266, 17.844], [-5.503, 7.28, 17.816], [-6.272, 4.301, 17.813], [-2.016, 9.82, 18.293], [0.626, 6.419, 18.258], [-0.261, 3.47, 18.175], [-0.279, 0.321, 18.267], [-2.752, 6.833, 17.768], [-2.877, 3.834, 17.964], [0.616, 9.534, 18.018], [-2.402, 9.95, 20.378], [-2.836, 6.642, 20.091], [-3.299, 3.89, 20.12], [0.702, 9.171, 20.171], [-5.357, 10.054, 20.089], [-5.869, 7.343, 20.074], [-6.22, 4.014, 20.123], [0.189, 6.46, 20.314], [-0.184, 3.141, 20.301], [-0.747, 0.444, 20.33], [1.268, 4.648, 19.992], [-7.417, 5.832, 20.202], [-3.895, 11.565, 20.256], [-3.948, 8.454, 20.347], [-1.374, 4.977, 20.306], [-2.208, 2.083, 20.42], [2.095, 7.555, 20.192], [-4.773, 5.538, 20.316], [-4.846, 2.369, 20.087], [-1.322, 8.107, 20.222], [-3.946, 8.818, 22.447], [-4.398, 5.558, 22.424], [-4.866, 2.802, 22.257], [-0.945, 8.184, 22.332], [1.644, 4.715, 22.186], [-7.418, 6.278, 22.384], [-3.526, 11.593, 22.376], [-1.381, 5.425, 22.37], [-1.807, 2.13, 22.481], [2.106, 7.984, 22.327], [-0.222, 3.634, 22.389], [-0.207, 0.463, 22.419], [-5.388, 10.495, 22.145], [-5.446, 7.369, 22.159], [-2.863, 3.938, 22.217], [0.64, 9.658, 22.238], [0.61, 6.532, 22.533], [-6.244, 4.464, 22.174], [-1.981, 9.986, 22.665], [-2.792, 7.049, 22.175]]}}, {"contact_face": "(100)", "contact_strains_percent": [-0.1, -0.1], "area_angstrom2": 37.3, "formula": "As16In16Mo22N24", "electron_barrier_eV": -0.8, "hole_barrier_eV": 1.05, "interface_energy_J_per_m2": 0.87, "k_mesh": [4, 4, 1], "largest_force_eV_per_angstrom": 0.109, "relaxation_settled": true, "thickest_mixed_layer_angstrom": 0.0, "contact_atoms": 46, "contact_atoms_over_3.6_angstrom_from_the_semiconductors": 34, "structure_from_the_learned_potential": {"lattice_angstrom": [[4.319, 4.319, 0.0], [-4.319, 4.319, 0.0], [0.234, -1.614, 37.493]], "species": ["N", "N", "Mo", "N", "N", "Mo", "Mo", "Mo", "Mo", "Mo", "Mo", "N", "N", "N", "N", "In", "As", "As", "In", "In", "As", "As", "In", "In", "As", "As", "In", "In", "As", "As", "In", "In", "As", "As", "In", "In", "As", "As", "In", "In", "As", "As", "In", "In", "As", "As", "In", "N", "N", "N", "N", "Mo", "Mo", "Mo", "Mo", "Mo", "Mo", "Mo", "N", "N", "N", "N", "N", "N", "N", "N", "Mo", "Mo", "Mo", "Mo", "N", "N", "N", "N", "Mo", "Mo", "Mo", "Mo"], "cartesian_positions_angstrom": [[-0.456, 2.186, -14.85], [-2.66, 4.057, -14.905], [1.632, 6.18, -14.834], [1.61, 3.967, -14.702], [-0.457, 6.486, -14.68], [3.791, 4.297, -14.712], [1.783, 1.83, -14.518], [-0.542, 4.336, -14.615], [-0.37, 2.086, -12.865], [2.0, 4.478, -12.697], [-2.343, 4.138, -12.688], [1.819, 6.446, -12.737], [4.078, 4.35, -12.665], [-0.207, 4.164, -12.626], [1.724, 2.085, -12.531], [-2.04, 6.467, -10.411], [2.179, 4.662, -9.979], [-2.144, 3.964, -9.978], [0.03, 4.304, -8.413], [-4.286, 4.326, -8.411], [0.017, 2.155, -6.882], [-0.015, 6.474, -6.898], [-2.16, 2.16, -5.344], [2.16, 2.16, -5.344], [-2.16, 4.319, -3.818], [2.16, 4.319, -3.818], [4.319, 4.319, -2.29], [0.0, 4.319, -2.29], [0.0, 2.16, -0.764], [0.0, 6.478, -0.764], [-2.16, 2.16, 0.764], [2.16, 2.16, 0.764], [-2.16, 4.319, 2.29], [2.16, 4.319, 2.29], [4.319, 4.319, 3.818], [0.0, 4.319, 3.818], [0.0, 2.16, 5.344], [0.0, 6.478, 5.344], [2.159, 6.477, 6.839], [-2.16, 6.5, 6.868], [-2.167, 4.304, 8.382], [2.164, 4.351, 8.414], [-0.02, 4.304, 9.908], [0.017, 8.617, 9.931], [-0.336, 6.465, 11.496], [0.355, 2.169, 11.485], [2.166, 6.358, 11.946], [-2.24, 2.581, 14.074], [-0.131, 4.539, 14.207], [0.055, 0.235, 14.126], [2.144, 2.479, 14.25], [-0.166, 6.627, 14.213], [0.182, 2.325, 14.206], [-2.219, 4.67, 14.415], [0.063, 4.793, 16.281], [-2.44, 2.579, 16.085], [0.018, 0.469, 16.167], [1.9, 2.692, 16.354], [2.197, 4.786, 16.216], [-0.308, 2.665, 16.22], [-0.278, 6.987, 16.332], [-2.133, 4.749, 16.431], [2.186, 2.407, 18.531], [-0.241, 4.497, 18.524], [-0.262, 0.176, 18.43], [-2.095, 2.391, 18.305], [0.073, 6.597, 18.391], [1.896, 4.545, 18.28], [-2.416, 4.561, 18.598], [0.053, 2.293, 18.273], [-2.141, 4.753, 20.695], [-0.114, 2.386, 20.484], [-0.162, 6.664, 20.527], [2.134, 4.795, 20.49], [0.047, 4.464, 20.776], [2.066, 2.666, 20.735], [-2.405, 2.652, 20.372], [0.036, 0.213, 20.56]]}, "structure_relaxed_in_r2scan": {"lattice_angstrom": [[4.319, 4.319, 0.0], [-4.319, 4.319, 0.0], [0.343, -1.622, 37.534]], "species": ["N", "N", "Mo", "N", "N", "Mo", "Mo", "Mo", "Mo", "Mo", "Mo", "N", "N", "N", "N", "In", "As", "As", "In", "In", "As", "As", "In", "In", "As", "As", "In", "In", "As", "As", "In", "In", "As", "As", "In", "In", "As", "As", "In", "In", "As", "As", "In", "In", "As", "As", "In", "N", "N", "N", "N", "Mo", "Mo", "Mo", "Mo", "Mo", "Mo", "Mo", "N", "N", "N", "N", "N", "N", "N", "N", "Mo", "Mo", "Mo", "Mo", "N", "N", "N", "N", "Mo", "Mo", "Mo", "Mo"], "cartesian_positions_angstrom": [[-0.574, 2.062, -14.863], [-2.855, 4.084, -14.893], [1.538, 6.158, -14.956], [1.428, 3.982, -14.808], [-0.552, 6.369, -14.772], [3.518, 4.263, -14.556], [1.621, 1.837, -14.494], [-0.807, 4.336, -14.553], [-0.471, 1.894, -12.839], [1.88, 4.442, -12.677], [-2.512, 4.14, -12.711], [1.717, 6.407, -12.792], [3.96, 4.144, -12.582], [-0.364, 4.123, -12.699], [1.628, 2.056, -12.478], [-1.866, 6.483, -10.501], [2.199, 4.65, -9.94], [-2.12, 4.0, -9.949], [0.056, 4.304, -8.403], [-4.242, 4.355, -8.403], [0.015, 2.167, -6.852], [-0.013, 6.486, -6.88], [-2.16, 2.16, -5.344], [2.16, 2.16, -5.344], [-2.16, 4.319, -3.818], [2.16, 4.319, -3.818], [4.319, 4.319, -2.29], [0.0, 4.319, -2.29], [0.0, 2.16, -0.764], [0.0, 6.478, -0.764], [-2.16, 2.16, 0.764], [2.16, 2.16, 0.764], [-2.16, 4.319, 2.29], [2.16, 4.319, 2.29], [4.319, 4.319, 3.818], [0.0, 4.319, 3.818], [0.0, 2.16, 5.344], [0.0, 6.478, 5.344], [2.16, 6.458, 6.853], [-2.159, 6.504, 6.879], [-2.164, 4.302, 8.349], [2.18, 4.341, 8.419], [-0.032, 4.272, 9.899], [0.053, 8.593, 9.95], [-0.317, 6.431, 11.457], [0.315, 2.164, 11.462], [2.163, 6.209, 12.035], [-2.255, 2.636, 14.04], [-0.122, 4.593, 14.17], [-0.012, 0.294, 14.018], [2.171, 2.574, 14.213], [-0.191, 6.65, 14.224], [0.201, 2.453, 14.23], [-2.283, 4.757, 14.341], [0.099, 4.628, 16.254], [-2.42, 2.742, 16.03], [0.044, 0.284, 16.029], [1.921, 2.818, 16.313], [2.207, 4.874, 16.188], [-0.181, 2.462, 16.369], [-0.167, 6.791, 16.427], [-2.146, 4.823, 16.386], [2.13, 2.493, 18.444], [-0.259, 4.454, 18.435], [-0.242, 0.161, 18.371], [-2.224, 2.484, 18.334], [0.009, 6.519, 18.637], [1.871, 4.645, 18.211], [-2.451, 4.643, 18.594], [0.021, 2.258, 18.643], [-2.178, 4.838, 20.663], [-0.311, 2.556, 20.702], [-0.277, 6.878, 20.697], [2.168, 4.831, 20.479], [0.033, 4.697, 20.651], [1.82, 2.754, 20.611], [-2.501, 2.742, 20.416], [0.03, 0.386, 20.427]]}}], "notes_on_the_results": {"notes": ["in cell 1 the two interfaces together are rich in the semiconductor's anions, as the search could choose among a face's endings and add atoms; a real contact with fewer to draw on could have another barrier", "at this strain the contact's ideal crystal is unstable, and distorts in the cell as it does in the bulk; the interface energy is rough, since a thin film needn't distort just as that bulk does, and each 0.03 eV an atom between them is worth about 0.3 J/m², or 32% of the interface energy", "at electron barriers under 0.11 eV the Fermi level is inside r²SCAN's own conduction band, whose electrons may hold the barrier up", "the search could add or remove atoms at the chemical potentials given, as if from a reservoir, and the interface energy includes what that gained; had the two crystals been their only source, with pure elements left over, the same cells would give 1.14 J/m², or less if those elements reacted in turn", "the learned potential has this contact's own cell up to 44% from r²SCAN's, so its choice of cells is less sure"]}, "run_times": ["structure search with the learned potential PET-MAD, 2 runs (78 to 224 atoms): 358 to 689 s each on 16 vCPUs (AMD EPYC, Intel Xeon).", "r²SCAN relaxation in our DFT code (224 atoms): 768 s on 60 vCPUs (Intel Xeon).", "r²SCAN single point in our DFT code (224 atoms): 1,929 s on 60 vCPUs (Intel Xeon).", "r²SCAN relaxation in our DFT code (78 atoms): 99 s on 16 vCPUs (AMD EPYC).", "r²SCAN single point in our DFT code (78 atoms): 55 s on 16 vCPUs (AMD EPYC).", "r²SCAN single points of the bulk references in our DFT code (2 atoms): 6 s on 16 vCPUs (AMD EPYC).", "relaxation of the strained bulk contact with the learned potential PET-MAD, 2 runs (2 atoms): 10 to 11 s each on 4 vCPUs (AMD EPYC).", "relaxations of a shaken bulk supercell with the learned potential PET-MAD, 2 runs (32 to 80 atoms): 24 to 88 s each on 16 vCPUs (AMD EPYC, Intel Xeon).", "r²SCAN relaxation of a bulk supercell of the contact in our DFT code, 2 runs (32 to 80 atoms): 14 to 101 s each on 16 vCPUs (AMD EPYC, Intel Xeon).", "r²SCAN single point of a bulk supercell of the contact in our DFT code, 4 runs (32 to 80 atoms): 12 to 123 s each on 16 vCPUs (AMD EPYC, Intel Xeon)."]}